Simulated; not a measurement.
{"formula": "CaLaPd5P2", "space_group": "P4/mmm", "property": "plasma frequency and Fermi velocity", "method": {"name": "r²SCAN", "program": "The DFT code and BoltzTraP2 26.3.1", "known_error": "In our tests on 28 metals, its plasma frequencies missed the measured ones by 13% in the median and were mostly too high, most of all in the magnets Fe and FeSn, at 1.7 and 2.6 times the measured."}, "notes": ["BoltzTraP2 interpolated the bands from 845 irreducible k-points. The sums over the Fermi surface are at 300 K, without spin–orbit coupling. The plasma frequency is Drude's, unscreened. All electrons are taken to have one mean free path λ, which isn't calculated. Correlations that make electrons heavier are left out."], "values": {"plasma_frequency_eV": 3.14, "rms_fermi_velocity_1e5_m_per_s": 6.1, "resistivity_times_mean_free_path_1e-16_ohm_m2": 31.2, "lowest_plasma_frequency_eV": 2.27, "highest_plasma_frequency_eV": 3.49, "resistivity_times_mean_free_path_along_best_axis_1e-16_ohm_m2": 25.6, "resistivity_times_mean_free_path_along_worst_axis_1e-16_ohm_m2": 55.8}, "structure": {"cell": {"a": 4.228, "c": 8.725}, "sites": [["Ca", "1a", 0, 0, 0], ["La", "1b", 0, 0, 0.5], ["Pd", "1c", 0.5, 0.5, 0], ["Pd", "4i", 0, 0.5, 0.2325], ["P", "2h", 0.5, 0.5, 0.3674]], "relaxed_in": "r²SCAN", "starting_structure": "a calculated one from the Alexandria database"}, "ground_state": {"method": "r²SCAN", "program": "dft", "energy_above_hull_meV_per_atom": 66, "magnetic_order": "none"}, "notes_on_the_results": {"notes": ["The plasma frequency is 3.49 eV in the ab plane and 2.27 along c, with a root mean square of 3.14. On their own k-mesh, these sums have 0.18 states per eV and atom at the Fermi level.", "The resistivity times λ is 25.6 × 10⁻¹⁶ Ω m² in the ab plane and 55.8 along c, with a harmonic mean of 31.2."]}, "run_times": {"this_property": ["r²SCAN single point with band energies (9 atoms, 294 k-points, bands at 60 k-points): 16 s on 4 vCPUs (AMD EPYC).", "r²SCAN single point with band energies, 6 runs (9 atoms, 294 k-points): from 9 s (bands at 135 k-points) to 18 s (bands at 845 k-points) on 16 vCPUs (AMD EPYC), summing to 81 s.", "BoltzTraP2, band interpolation and Boltzmann transport, 4 runs (9 atoms): from 5 s (3 bands, 60 irreducible k-points) to 9 s (5 bands, 845 irreducible k-points) on 4 vCPUs (AMD EPYC), summing to 27 s.", "Together these used 24 vCPU-minutes."]}}